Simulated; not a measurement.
{"property": "capture of carriers at a defect's level", "host": "silicon", "formula": "Si", "space_group": "Fd-3m", "defect": "Sn on a site of Si next to a vacancy of Si", "symbol": "Sn_Si–v_Si", "level": "(-1/-2)", "series": ["Capture at the levels of Sn_Si–v_Si in silicon", "Capture at the (-1/-2) level of Sn_Si in silicon, alone and with a neighbouring defect", "Capture at the (-1/-2) level of v_Si in silicon, alone and with a neighbouring defect"], "method": "Every value is calculated by DFT, and not measured, in our plane-wave PAW DFT code. Each is under its method's name: the screened hybrid HSE06; DD-r²SCAN, which is r²SCAN with a share of 1/ε∞ = 0.089 of unscreened exact exchange; the middle-range hybrid HISS; or plain r²SCAN, whose gap is too narrow. The cell has 216 sites, on r²SCAN's lattice, with a shifted 2×2×2 k-mesh and smooth cutoffs centred on 300 eV (HSE06, DD-r²SCAN, HISS and r²SCAN). Each charge's start came from a search of many sites, shapes and spins in r²SCAN and HSE06, on an earlier build. HSE06 relaxed those starts. To find two states that a downhill path joins, one charge's structure is then given the other charge and relaxed. Each method relaxed both states at those spins, and followed each along the line through the minima, with closed shells kept unpolarised. Lower electronic states were searched for at both minima's structures, and not at the other points. The points take a looser SCF tolerance than the default, which moved a test's energy by under 0.2 meV. Where the carrier leaves its orbital on the defect, the difference of the two curves is extended as a straight line. Levels have Kumagai and Oba's correction (Phys. Rev. B 89, 195205), and count from that method's own band edges. Cross-sections follow Alkauskas, Yan and Van de Walle (Phys. Rev. B 90, 075202), on each method's anharmonic curves. All take HSE06's electron–phonon coupling with the bands within 26 meV of the edge, uncorrected for the cell's charge, and a point charge's Sommerfeld factor at HSE06's harmonic mean mass. That analysis is by our own code. There is no spin–orbit coupling, dispersion term, vibrational entropy or narrowing of the gap by vibrations.", "lab_check": {"result": "This kind missed most of the marks that were set before it was compared with measurements. Only its levels passed. The figures are HSE06's, mostly for Si, Ge and GaN, and no gate oxide or silicon nitride was checked.", "levels": "Passed in HSE06 and DD-r²SCAN, and missed in the other two. 55 of 57 were found, and missed by 0.13 eV on average (10% of the gap), and by up to 0.67. DD-r²SCAN's missed by 0.13, HISS's by 0.18 and r²SCAN's by 0.28. Differences within a host missed by 0.14 eV, which is 90% of their mean size, though those over 0.2 eV had the right sign in 93% of pairs. The only three in oxides (Ga₂O₃ and ZnO) were all about 0.4 eV too shallow (34 to 71% of their depth). HSE06's gaps of GaN and AlN are 8% too narrow, and the other hybrids' 5 to 16% too wide. Oxides' gaps may be further off.", "relaxation_energies": "Missed. 20 were too large by 0.17 eV on average (53% of the measured mean), as an offset and not a factor, and the other hybrids' were larger still. In GaN about 0.07 eV of that comes from how the measured ones are defined. Changes within a host were good to 28%, and those over 0.1 eV had the right sign in 96% of pairs. Ten phonon energies were 37% too low, largely as they leave out the ions beyond the cell.", "light": "Missed. All 16 energies were too low, by 0.45 eV on average (17%; DD-r²SCAN's missed by 12% and HISS's by 11%) and by up to 1.3 in ZnO, though changes over 0.2 eV within a host all had the right sign. Ten widths in GaN were within 11% on average, but their order was unreliable.", "cross_sections": "Missed badly. 30 of 44 got a value. The 16 that release under three times their relaxation energy were off by a median factor of 10, and by up to 10⁵. The other 14 were off by a median factor of about 6,000, and by up to 10¹⁰ or more, nearly all too low, as were all 7 at attractive centres.", "barriers": "Missed. The cross-sections' own had a value for only 11, which missed by 0.02 eV on average, or as much as their size. Of the 16 classical barriers on the curves, 8 were under 0.1 eV, and the rest were 0.12 to 2.3 eV. So a high barrier or a small cross-section here doesn't show that the real capture is slow."}, "known_error": "A random sample, of 69 levels of 25 defects, was repeated in HSE06 in a cell about twice as large, at one k-point. In gaps over 2 eV the levels moved by 0.3% of the gap on average, the relaxation energies by 1.5% of their mean and the barriers by 5% of theirs. In narrower gaps those were 1.3%, 7% and 27%, the last mostly in a few cases. Cross-sections typically moved under twofold, but at worst by over 10⁵ (in Ge). By the later, fuller set of those repeats, about one in nine distances between the minima, and one in seven Huang–Rhys factors, moved by 10% or more. Searching 26 crossings in all coordinates changed their barriers by about 20% of their mean, and lowered 5 by over 0.1 eV. In a small cell, VASP's HSE06 repeated 172 sums of the two relaxation energies to 0.3% of their mean in the wider gaps, and to 0.5% in the narrower. In one more it ended in another electronic state, and was 55% higher. A barrier that rests on an extended curve is rough. Searching 61 defects again, with three times the random moves, found a lower state at 7 of their 183 stable charges (4%).", "definitions": "Q is the mass-weighted distance along the straight line from the higher charge's minimum (x = 0) to the lower's (x = 1). A charge's relaxation energy is its energy at the other's structure above its own minimum. Its phonon energy is from the cell's curvature along Q about that minimum, and its Huang–Rhys factor counts the phonons in its relaxation. A barrier on the curves is the least classical energy at which the two states meet, with the carrier at its band's edge. Tunnelling or a crossing off the line can make a real activation energy far lower, and a repulsive centre's field adds to it. Marcus's is (released − λ)²/4λ, for the mean relaxation energy λ, where the two are within twofold. A capture is inverted if it releases more than the final charge's relaxation energy. Light's energies are vertical ones, between the level and that band's edge. They're given where they lie in the gap and both charges keep the carrier on the defect, and don't show that it glows. A width is at half height, for a Gaussian. It takes one vibration along the line for all those in the cell, and so is narrower than they would give wherever soft and stiff ones both take part. A cross-section is for direct capture by many phonons alone, into one final structure, and is the coefficient over √(3kT/m), with the density-of-states mass. It leaves out capture through excited or hydrogen-like states, other vibrations, Auger capture and light, so a real one can be far larger. The carrier is taken to be in its band, though many oxides trap holes by themselves. A host's atom between the sites, with an empty site beside it, has sometimes just swung aside by about 1 Å, with its bonds whole. A small v is a vacancy.", "notes_with_values_in_HSE06_unless_they_name_another_method": ["Some of these results are doubtful; see the notes after them."], "band_gap_eV": {"HSE06": 1.14, "DD-r²SCAN": 1.15, "HISS": 1.42, "r²SCAN": 0.77}, "level_above_valence_band_eV": {"HSE06": 0.94, "DD-r²SCAN": 0.95, "HISS": 1.14, "r²SCAN": 0.77}, "distance_between_the_minima_u½Å": {"HSE06": 0.82, "DD-r²SCAN": 0.81, "HISS": 0.85, "r²SCAN": 0.56}, "longest_move_of_an_atom_Å": {"HSE06": 0.05, "DD-r²SCAN": 0.05, "HISS": 0.05, "r²SCAN": 0.03}, "states": [{"charge": -1, "net_spin_μB": 1, "structure_in_HSE06": "One Sn lies between the sites, with 6 Si at 2.81 to 2.84 Å. A 4-fold site of Si is empty, 1.18 Å from the Sn. A 4-fold site of Si is empty, 1.17 Å from the Sn. The two empty sites are 2.36 Å apart.", "relaxation_energy_eV": {"HSE06": 0.05, "DD-r²SCAN": 0.05, "HISS": 0.06, "r²SCAN": 0.03}, "phonon_energy_meV": {"HSE06": 25, "DD-r²SCAN": 25, "HISS": 26, "r²SCAN": 27}, "Huang_Rhys_factor": {"HSE06": 2.0, "DD-r²SCAN": 2.0, "HISS": 2.3, "r²SCAN": 1.0}}, {"charge": -2, "net_spin_μB": 0, "structure_in_HSE06": "One Sn lies between the sites, with 6 Si at 2.80 Å. A 4-fold site of Si is empty, 1.18 Å from the Sn. A 4-fold site of Si is empty, 1.18 Å from the Sn. The two empty sites are 2.36 Å apart.", "relaxation_energy_eV": {"HSE06": 0.05, "DD-r²SCAN": 0.05, "HISS": 0.06, "r²SCAN": 0.03}, "phonon_energy_meV": {"HSE06": 26, "DD-r²SCAN": 26, "HISS": 27, "r²SCAN": 29}, "Huang_Rhys_factor": {"HSE06": 2.0, "DD-r²SCAN": 2.0, "HISS": 2.3, "r²SCAN": 1.1}}], "electron_capture": {"reaction": "Sn_Si–v_Si(-1) + e⁻ → Sn_Si–v_Si(-2)", "centre": "repulsive", "energy_released_eV": {"HSE06": 0.2, "DD-r²SCAN": 0.2, "HISS": 0.27, "r²SCAN": 0.0}, "barrier_on_the_curves_eV": {"HSE06": 0.1, "DD-r²SCAN": 0.1, "HISS": 0.18, "r²SCAN": 0.01}, "Marcus's_barrier_eV": {"HSE06": 0.11, "DD-r²SCAN": 0.11, "HISS": 0.19, "r²SCAN": 0.01}, "emitted_light_eV": {"HSE06": 0.14, "DD-r²SCAN": 0.14, "HISS": 0.21}, "its_width_at_0_K_eV": {"HSE06": 0.09, "DD-r²SCAN": 0.09, "HISS": 0.09}, "absorbed_light_that_frees_the_carrier_eV": {"HSE06": 0.25, "DD-r²SCAN": 0.24, "HISS": 0.33}, "doubts_on_the_cross_section": "In HSE06 the capture releases over three times its relaxation energy, where one vibration gives far too little, and other routes usually take over.", "direct_multiphonon_cross_section_at_300_K_cm²": {"HSE06": 4e-18, "DD-r²SCAN": 4e-18, "HISS": 6.4e-19, "r²SCAN": 2.6e-18}, "its_range_among_the_hybrids_in_decades": 0.8, "in_HSE06": {"coupling_eV_per_u½Å": 0.0071, "coupling_taken_at": "Sn_Si–v_Si(-2)", "Sommerfeld_factor_at_300_K": 0.034, "coefficient_at_300_K_cm³_per_s": 8.4e-11, "cross_section_cm²": {"150 K": 5.9e-19, "450 K": 1.1e-17}, "its_activation_energy_near_300_K_eV": 0.07}}, "hole_capture": {"reaction": "Sn_Si–v_Si(-2) + h⁺ → Sn_Si–v_Si(-1)", "centre": "attractive", "energy_released_eV": {"HSE06": 0.94, "DD-r²SCAN": 0.95, "HISS": 1.14, "r²SCAN": 0.77}, "barrier_rests_on_an_extended_curve_in": "HSE06, DD-r²SCAN and HISS", "barrier_on_the_curves_eV": {"HSE06": "over 2.5", "DD-r²SCAN": "over 2.5", "HISS": "over 2.5", "r²SCAN": "over 2.5"}, "Marcus's_barrier_eV": {"HSE06": "over 2.5", "DD-r²SCAN": "over 2.5", "HISS": "over 2.5", "r²SCAN": "over 2.5"}, "emitted_light_eV": {"HSE06": 0.89, "DD-r²SCAN": 0.9, "HISS": 1.08, "r²SCAN": 0.75}, "its_width_at_0_K_eV": {"HSE06": 0.08, "DD-r²SCAN": 0.08, "HISS": 0.09, "r²SCAN": 0.06}, "absorbed_light_that_frees_the_carrier_eV": {"HSE06": 0.99, "DD-r²SCAN": 1.0, "HISS": 1.2}, "doubts_on_the_cross_section": "In HSE06 the capture releases over three times its relaxation energy, where one vibration gives far too little, and other routes usually take over. An attractive centre often captures much faster through its hydrogen-like states.", "direct_multiphonon_cross_section_at_300_K_cm²": {"HSE06": "under 1e-24", "DD-r²SCAN": "under 1e-24", "HISS": "under 1e-24", "r²SCAN": "under 1e-24"}, "in_HSE06": {"coupling_eV_per_u½Å": 0.016, "coupling_taken_at": "Sn_Si–v_Si(-1)", "Sommerfeld_factor_at_300_K": 14.0}}, "agreement_between_methods": {"the_level_lies": {"in the gap's upper half": "HSE06, DD-r²SCAN and HISS", "outside the gap": "r²SCAN"}, "the_lower_barrier_on_the_curves_is": {"the electron's": "HSE06, DD-r²SCAN, HISS and r²SCAN"}, "the_electron's_capture_is": {"inverted": "HSE06, DD-r²SCAN and HISS", "not inverted": "r²SCAN"}, "the_hole's_capture_is": {"inverted": "HSE06, DD-r²SCAN, HISS and r²SCAN"}, "range_of_λ_among_the_hybrids_as_percent_of_its_mean": 19}, "atoms_in_HSE06": {"orbital_that_takes_the_carrier": "By Löwdin's projections at x = 0.5 and one k-point, which can make like atoms differ, it has 18% on Si3 (mostly p), 18% on Si5 (mostly p), 10% on Si4 (mostly p) and 10% on Si6 (mostly p), and 12% on the half of the atoms that is furthest from the defect.", "bonds_and_near_distances_that_change_most_Å_from_-1_to_-2": ["Si4–Sn1 2.844 → 2.805", "Si3–Sn1 2.844 → 2.805", "Si3–Si1 3.800 → 3.762", "Si2–Si6 3.801 → 3.763", "Si4–Si1 3.800 → 3.763", "Si6–Sn1 2.839 → 2.803", "Si5–Sn1 2.838 → 2.802", "Si9–Si7 2.354 → 2.342", "Si8–Si10 2.354 → 2.342"], "shortest_distances_between_a_vacancy's_neighbours_Å": ["Si–Sn 2.81 → 2.80 (3.85 in the perfect crystal)", "Si–Sn 2.84 → 2.80 (3.85 in the perfect crystal)", "Si–Sn 2.84 → 2.80 (3.85 in the perfect crystal)", "Si–Si 3.78 → 3.76 (3.85 in the perfect crystal)", "Si–Si 3.78 → 3.76 (3.85 in the perfect crystal)", "Si–Si 3.80 → 3.76 (3.85 in the perfect crystal)"], "columns": "atom | place at x = 0, in Å from the defect's middle | move to x = 1, in Å | moments at x = 0 and 1, in μB", "nearest_atoms": ["Sn1 | 0.00 0.00 0.00 | 0.00 0.00 0.00 | 0.04 0.00", "Si1 | -0.75 -1.91 -1.91 | 0.00 0.00 0.00 | -0.03 0.00", "Si2 | 0.76 1.91 1.91 | 0.00 0.00 0.00 | -0.03 0.00", "Si3 | 1.96 0.75 -1.92 | -0.04 0.00 0.01 | 0.14 0.00", "Si4 | 1.96 -1.92 0.75 | -0.04 0.01 0.00 | 0.14 0.00", "Si5 | -1.95 -0.75 1.92 | 0.04 0.00 -0.01 | 0.14 0.00", "Si6 | -1.95 1.92 -0.75 | 0.04 -0.01 0.00 | 0.14 0.00", "Si7 | 0.69 -3.41 2.06 | 0.01 -0.01 0.02 | 0.02 0.00", "Si8 | 0.69 2.06 -3.41 | 0.01 0.02 -0.01 | 0.02 0.00", "Si9 | 2.04 -4.77 3.41 | 0.00 -0.01 0.01 | 0.01 0.00", "Si10 | 2.04 3.41 -4.77 | 0.00 0.01 -0.01 | 0.01 0.00"]}, "curves_in_HSE06": {"columns": "x | Q in u½Å | the cell's energy in eV above its own minimum, of Sn_Si–v_Si(-1) | of Sn_Si–v_Si(-2). Brackets mark a point that the curve leaves out, as one charge's electrons are changing their state there or before it, and a dash one that wasn't obtained.", "points": ["-7.43 | -6.08 | 2.588 | (3.245)", "-5.40 | -4.42 | 1.392 | 1.971", "-3.50 | -2.86 | 0.595 | 1.001", "-1.68 | -1.37 | 0.138 | 0.363", "0.00 | 0.00 | 0.000 | 0.052", "0.25 | 0.20 | 0.003 | 0.029", "0.50 | 0.41 | 0.012 | 0.013", "0.75 | 0.61 | 0.028 | 0.003", "1.00 | 0.82 | 0.049 | 0.000", "2.64 | 2.16 | (0.243) | 0.143", "4.34 | 3.56 | – | 0.608", "6.04 | 4.94 | – | 1.409", "7.78 | 6.37 | – | 2.609"]}, "host_crystal": {"primitive_cell_Å": ["0.0000 2.7221 -2.7221", "-2.7221 -2.7221 0.0000", "0.0000 2.7221 2.7221"], "supercell_matrix": [[-3, -6, -3], [-3, 0, 3], [-3, 0, -3]], "nearest_image_Å": 16.3, "means_over_directions_in_HSE06": {"optical_permittivity": 11.22, "static_permittivity": 11.2}, "masses_of_one_band_and_valley_in_HSE06": {"electron": {"density_of_states": 0.32, "harmonic_mean": 0.26}, "hole": {"density_of_states": 0.57, "harmonic_mean": 0.22}}}, "notes_on_the_results": {"notes_with_values_in_HSE06_unless_they_name_another_method": ["In Sn_Si–v_Si(-1), Sn has left its site.", "In Sn_Si–v_Si(-2), Sn has left its site.", "In r²SCAN the level lies outside the gap, so one of the two charges would give up its carrier to a band."]}, "run_times": ["HSE06 relaxation and search for lower electronic states in our DFT code, 3 runs (215 atoms): 27 to 40 s each on one H200.", "HSE06 in our DFT code: both charges' relaxations, the points of both curves, and the searches for lower electronic states (215 atoms): 259 s on one H200.", "HSE06 relaxation of the perfect supercell, and band edges in the primitive cell, in our DFT code (216 atoms): 23 s on one H200.", "HSE06 electron–phonon couplings with the band edges in our DFT code (215 atoms): 202 s on one H200.", "DD-r²SCAN in our DFT code: both charges' relaxations, the points of both curves, and the searches for lower electronic states (215 atoms): 329 s on one H200.", "DD-r²SCAN relaxation of the perfect supercell, and band edges in the primitive cell, in our DFT code (216 atoms): 19 s on one H200.", "HISS in our DFT code: both charges' relaxations, the points of both curves, and the searches for lower electronic states (215 atoms): 263 s on one H200.", "HISS relaxation of the perfect supercell, and band edges in the primitive cell, in our DFT code (216 atoms): 29 s on one H100.", "r²SCAN in our DFT code: both charges' relaxations, the points of both curves, and the searches for lower electronic states (215 atoms): 2,239 s on 32 vCPUs (AMD EPYC).", "r²SCAN relaxation of the perfect supercell, and band edges in the primitive cell, in our DFT code (216 atoms): 36 s on 32 vCPUs (AMD EPYC)."]}